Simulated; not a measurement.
{"formula": "C9H14O5", "space_group": "P2_1", "property": "refractive index and optical absorption", "method": {"name": "r²SCAN+rVV10 by independent particles, moved to HSE06's gap, without excitons, local fields, phonons or spin–orbit coupling", "program": "dft", "known_error": "In our tests on three crystals of molecules or rare-gas atoms the refractive index was 6 to 9% too high, partly because their relaxed cells are denser than the measured ones."}, "notes": ["The onsets rest on HSE06's gap, which is too narrow in such crystals, and leave out excitons, which lower a real edge and so take back much of that error, or reverse it. In our two tests, that gap lay 0.3 and 0.4 eV above the measured edge of absorption.", "Coordinates of k are in the reciprocal axes of the conventional cell.", "The remaining notes are on the crystal's structure and ground state.", "In a crystal of molecules, the gap in r²SCAN+rVV10 was typically 35 to 45% narrower than by G₀W₀ in our tests."], "values": {"refractive_index_at_long_wavelengths": 1.56, "electronic_permittivity": 2.44, "refractive_index_at_589_nm": 1.57, "refractive_index_at_589_nm_by_polarisation": {"at 32° from c": 1.56, "along b": 1.57, "at 11° from a": 1.6}, "birefringence_at_long_wavelengths": 0.04, "birefringence_at_589_nm": 0.043, "abbe_number": 73, "onset_of_direct_absorption_at_1_per_μm_eV": 6.17, "onset_above_band_gap_eV": 0.01, "onset_of_direct_absorption_at_10_per_μm_eV": 7.45, "direct_absorption_at_589_nm_per_μm": 0, "efficiency_of_an_ideal_solar_cell_0.5_μm_thick_by_direct_absorption_percent": 0.0}, "structure": {"cell": {"a": 8.191, "b": 5.864, "c": 10.33, "beta": 110.66}, "sites": [["C", "2a", -0.0002, 0, 0.2575], ["C", "2a", 0.0989, 0.4897, 0.6442], ["C", "2a", 0.1527, 0.0904, 0.9022], ["C", "2a", 0.2372, 0.3252, 0.9179], ["C", "2a", 0.2548, 0.3274, 0.6906], ["C", "2a", 0.3327, 0.6851, 0.6251], ["C", "2a", 0.3568, 0.3704, 0.0644], ["C", "2a", 0.3732, 0.4302, 0.6204], ["C", "2a", 0.4349, 0.8791, 0.3151], ["H", "2a", 0.0108, 0.4497, 0.5397], ["H", "2a", 0.079, 0.1544, 0.2759], ["H", "2a", 0.0878, 0.8526, 0.2787], ["H", "2a", 0.072, 0.0797, 0.9665], ["H", "2a", 0.0712, 0.0506, 0.7958], ["H", "2a", 0.2202, 0.1514, 0.6576], ["H", "2a", 0.254, 0.9599, 0.9354], ["H", "2a", 0.2841, 0.3574, 0.1345], ["H", "2a", 0.3653, 0.9778, 0.3686], ["H", "2a", 0.3982, 0.3592, 0.4429], ["H", "2a", 0.413, 0.5406, 0.0725], ["H", "2a", 0.3855, 0.9242, 0.2059], ["H", "2a", 0.4122, 0.6981, 0.3254], ["H", "2a", 0.4617, 0.2447, 0.094], ["O", "2a", 0.1124, 0.5047, 0.8828], ["O", "2a", 0.1772, 0.7129, 0.638], ["O", "2a", 0.3016, 0.37, 0.4775], ["O", "2a", 0.3449, 0.346, 0.8352], ["O", "2a", 0.418, 0.8469, 0.6127]], "relaxed_in": "r²SCAN+rVV10", "starting_structure": "a measured one from the Crystallography Open Database"}, "ground_state": {"method": "r²SCAN+rVV10", "program": "dft", "energy_above_hull_meV_per_atom": 190, "magnetic_order": "none"}, "notes_on_the_results": {"notes": ["Every transition is moved up by 1.35 eV, which makes the least direct gap 6.17 eV, as in HSE06. That is also its band gap, to within 0.02 eV.", "The transition across r²SCAN+rVV10's least direct gap, at a point near k = (0, 0.32, 0), is weak: its Kane energy 2|p|²/m is 0.08 eV, as a mean over polarisations. No transition at that point up to 3.0 eV higher has a mean Kane energy of 1 eV.", "Up to 13 eV, the mean ε₂, smoothed by 0.1 eV, has peaks of 0.85 at 7.5 eV and 0.75 at 8.5 eV.", "The remaining notes are on the crystal's structure and ground state.", "Its volume ends 6% smaller than in the measured structure from which it began. The calculation leaves out thermal and zero-point expansion."]}, "run_times": {"this_property": ["HSE06 single point with band energies (56 atoms, 12 k-points, bands at 11 k-points): 41 s on 16 vCPUs (Intel Xeon).", "r²SCAN+rVV10 single point with independent-particle optics (56 atoms, 36 k-points, 18-point k-mesh for the optics, 202 bands, k·p interpolation between the k-points): 30 s on 16 vCPUs (AMD EPYC).", "r²SCAN+rVV10 single point with independent-particle optics (56 atoms, 36 k-points, 1 k-point for the optics, 86 empty bands): 26 s on 16 vCPUs (AMD EPYC).", "Together these used 26 vCPU-minutes."]}}